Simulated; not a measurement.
{"formula": "ZrMo2O8", "space_group": "P-3m1", "property": "effective masses", "method": {"name": "r²SCAN+rVV10 without spin–orbit coupling or phonons, as the bare bands' conductivity masses, averaged over each edge's carriers at 300 K", "program": "The DFT code and BoltzTraP2 26.3.1"}, "notes": ["A carrier's mass is the harmonic mean over directions.", "The distance to the next band is the least at one k-point, among the states within 0.1 eV of the edge.", "Coordinates of k are in the reciprocal axes of the conventional cell.", "The remaining notes are on the crystal's structure and ground state.", "In a wide-gap oxide of Ti, V, Nb, Ta, Mo or W, the gap in r²SCAN+rVV10 is typically 0 to 15% below the measured edge of absorption, by our tests."], "caution": "Some of these results are doubtful; see the notes after them.", "structure": {"cell": {"a": 5.923, "c": 5.526}, "sites": [["Zr", "1a", 0, 0, 0], ["Mo", "2d", "1/3", "2/3", 0.3111], ["O", "2d", "1/3", "2/3", 0.6189], ["O", "6i", 0.1677, 0.8323, 0.2109]], "relaxed_in": "r²SCAN+rVV10", "starting_structure": "a calculated one from the Materials Project"}, "values": {"electron_mass_mₑ": 0.99, "electron_masses_by_direction_mₑ": {"in the ab plane": 0.68, "along c": 11}, "electron_density_of_states_mass_mₑ": 2.4, "effective_density_of_conduction_states_at_300_K_per_cm3": 9.1e+19, "conduction_bottom_at": "Γ", "distance_to_the_next_conduction_band_eV": 0.0, "hole_mass_mₑ": 3.9, "hole_masses_by_direction_mₑ": {"in the ab plane": 3.6, "along c": 4.6}, "hole_density_of_states_mass_mₑ": 12, "effective_density_of_valence_states_at_300_K_per_cm3": 1e+21, "valence_top_at": "near k = (0, 0.3, 0.15)", "distance_to_the_next_valence_band_eV": 0.0}, "ground_state": {"method": "r²SCAN+rVV10", "program": "dft", "energy_above_hull_meV_per_atom": 33, "magnetic_order": "none"}, "notes_on_the_results": {"notes": ["Two bands meet at the conduction bottom.", "The remaining notes are on the crystal's structure and ground state.", "The crystal lies 33 meV per atom above another structure of this formula, a measured one (COD 1540280) in space group C2/c."], "on_the_method": {"known_error": "We have no test on bands as narrow as its holes', whose masses depend strongly on the functional, and whose real carriers often hop as small polarons, while in our tests the electrons' masses of 12 semiconductors were 8% off HSE06's."}}, "run_times": {"this_property": ["r²SCAN+rVV10 single point with band energies, 2 runs (11 atoms, 4×4×4 k-mesh): 13 s (bands at 1 k-point) and 15 s (bands at 51 k-points) on 4 vCPUs (Intel Xeon).", "r²SCAN+rVV10 single point with band energies, 4 runs (11 atoms, 4×4×4 k-mesh): from 4 s (bands at 122 k-points) to 14 s (bands at 320 k-points) on 16 vCPUs (AMD EPYC), summing to 39 s.", "BoltzTraP2, band interpolation and Boltzmann transport (11 atoms, 7 bands, 416 irreducible k-points): 8 s on 4 vCPUs (AMD EPYC).", "Together these used 13 vCPU-minutes."]}}